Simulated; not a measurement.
{"formula": "Rb2CdSnO4", "space_group": "I-4", "property": "spin–orbit splittings at the band edges", "method": {"name": "r²SCAN with spin–orbit coupling", "program": "dft", "known_error": "In our tests on 11 semiconductors with no atom heavier than tellurium, r²SCAN's split-off energies were typically 5% under the measured ones (in Carrier and Wei, arXiv:cond-mat/0403409), while its gaps are usually too narrow, and its spin splittings have had only one test against measurement (Sakano et al., arXiv:1205.3005)."}, "notes": ["The bands, and so the gap, were made self-consistent with spin–orbit coupling, with no atom moved.", "The remaining notes are on the crystal's structure and ground state.", "The gap of an oxide of Zn, Cd, In or tetravalent Sn in r²SCAN is often half the real one."], "structure": {"cell": {"a": 6.238, "c": 7.967}, "sites": [["Rb", "2a", 0, 0, 0], ["Rb", "2c", 0, 0.5, 0.25], ["Cd", "2b", 0, 0, 0.5], ["Sn", "2d", 0, 0.5, 0.75], ["O", "8g", 0.1486, 0.2749, 0.6227]], "relaxed_in": "r²SCAN", "starting_structure": "a calculated one, made by putting other elements into a structure from the Materials Project or the Crystallography Open Database and relaxing it with the learned potential PET-OMat"}, "values": {"r²SCAN_gap_without_the_coupling_eV": 2.23, "r²SCAN_gap_with_the_coupling_eV": 2.23, "valence_top_at": "Γ", "conduction_bottom_at": "Γ", "valence_spin_splitting_meV": 0, "valence_spin_splitting_coefficient_α_eV_Å": "under 0.05", "conduction_spin_splitting_meV": 0, "conduction_spin_splitting_coefficient_α_eV_Å": "under 0.05"}, "ground_state": {"method": "r²SCAN", "program": "dft", "energy_above_hull_meV_per_atom": 47, "magnetic_order": "none"}, "notes_on_the_results": {"notes": ["Without the coupling, neither edge is a threefold level that lies clear of the other bands, so no split-off energy is given.", "Spins at the valence edge: the band's two branches lie within 1 meV of each other. Near Γ they have no splitting that is linear in k, or one with a coefficient under 0.05 eV Å.", "Spins at the conduction edge: the band's two branches lie within 1 meV of each other. Near Γ they have no splitting that is linear in k, or one with a coefficient under 0.05 eV Å. The fit gives about 0.006, which is too small to be resolved here.", "The remaining notes are on the crystal's structure and ground state.", "The crystal's relaxation began in space group C2 with 8 atoms in the primitive cell, and ended within 0.03 Å of the higher symmetry of space group I-4."]}, "run_times": {"this_property": ["r²SCAN+SOC single point with band energies (8 atoms, 4×4×4 k-mesh, with a search for the band edges over many further k-points): 17 s on 16 vCPUs (Intel Xeon)."]}}